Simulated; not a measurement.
{"formula": "SrRuTaO6", "space_group": "P312", "property": "magnetic ground state among collinear orders", "method": {"name": "r²SCAN", "program": "dft", "known_error": "On insulators without a U in our tests, it told rightly whether a magnet has a net moment or is an antiferromagnet in 124 of 135, missed measured ordered moments by 0.4 μB on average, and gave an order to 9 of 22 that really have none. Its competing phases and elements may have used one too. Put on one zero, their energies agreed within 0.13 meV per atom in nine of ten, but about one magnetic run in fifty ended in another state."}, "notes": ["The moments are spins alone, and a site's is that within a sphere whose radius is about 0.4 of its atom's shortest bond. That holds only a third to three quarters of a 4d or 5d ion's spin.", "The values with spin–orbit coupling rest on a further run, with no atom moved and the spins started along c. All the others leave it out.", "The magnetic orders were compared without spin–orbit coupling, which is strong on Ru, and can change which is lowest."], "caution": "Some of these results are doubtful; see the notes after them.", "values": {"magnetic_order": "antiferromagnetic", "kind_of_order_is_decided_in_this_method": true, "net_moment_μB_per_formula_unit": 0.0, "site_moments_μB": {"Ru": [1.61, -1.61], "O": [0.11, -0.11]}, "with_spin_orbit": {"sizes_of_spin_moments_μB": {"Ru": 1.61}}, "without_it_on_the_same_k_points": {"sizes_of_spin_moments_μB": {"Ru": 1.61}}, "list_of_orders": [{"order": "the ground state's order (spins opposed in 2/3 of the Ru–Ru pairs at 5.24 Å and all at 5.36 Å)", "energy_meV_per_magnetic_atom": -12.1}, {"order": "spins opposed in 2/3 of the Ru–Ru pairs at 5.24 Å and half at 5.36 Å", "energy_meV_per_magnetic_atom": -10.7}, {"order": "spins opposed in 2/3 of the Ru–Ru pairs at 5.24 Å and none at 5.36 Å", "energy_meV_per_magnetic_atom": -10.6}, {"order": "spins opposed in none of the Ru–Ru pairs at 5.24 Å and all at 5.36 Å", "energy_meV_per_magnetic_atom": -4.0}, {"order": "parallel spins", "energy_meV_per_magnetic_atom": 0}]}, "structure": {"cell": {"a": 5.239, "c": 5.355}, "sites": [["Sr", "1a", 0, 0, 0], ["Ru", "1d", "1/3", "2/3", 0.5], ["Ta", "1f", "2/3", "1/3", 0.5], ["O", "6l", 0.0046, 0.3794, 0.297]], "relaxed_in": "r²SCAN", "starting_structure": "a calculated one from the Alexandria database"}, "ground_state": {"method": "r²SCAN", "program": "dft", "energy_above_hull_meV_per_atom": 51}, "notes_on_the_results": {"notes": ["By their coarse meshes of k-points, the list's energies can be several meV off.", "Spins are opposed in 2/3 of the Ru–Ru pairs at 5.24 Å and in all at 5.36 Å. The spins form alternating (101) layers, 3.5 Å apart.", "This is the lowest state found from six collinear starts. The list's distances and energies, per Ru, are from rougher runs with fewer k-points, on the structure relaxed from parallel spins. With the two compared states relaxed and with the full k-points, this state lies 12.3 meV per Ru below parallel spins. The list leaves out the state without moments, which lies at +1135.", "By our own fit to the orders' energies, the Ru–Ru pairs at 5.24 Å favour opposed spins, yet this order has 1/3 of them parallel. So a non-collinear order, which this search leaves out, is likely to be lower.", "Without a U, the gap in r²SCAN of a compound with moments on an open d shell can be several times too narrow."]}}